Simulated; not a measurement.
{"formula": "CsEuO2", "space_group": "P6_3/mmc", "property": "refractive index and optical absorption", "method": {"name": "r²SCAN by independent particles, moved to HSE06's gap, without excitons, local fields, phonons or spin–orbit coupling", "program": "dft", "known_error": "We have no test on magnets, and in our tests on 54 other crystals with direct gaps over 1.2 eV, it missed the refractive index measured below the gap by 3% on average."}, "notes": ["Spin–orbit coupling, which is left out, splits a partly filled f shell, and may change the gap and this spectrum markedly.", "The onsets share the error of HSE06's gap. We have no test on trivalent europium, whose empty 4f level may set the gap, and in our tests on three chalcogenides of divalent europium, whose gaps start from 4f levels, HSE06 was 1 to 1.5 eV narrower than the measured gap.", "The remaining notes are on the crystal's structure and ground state.", "r²SCAN puts Eu's filled 4f levels too high, which narrows the gap of a compound of divalent Eu or closes it, and its volume can be 5% too small. It also binds trivalent Eu too weakly, by about 0.6 eV for each Eu atom beyond its usual error, in our test against measurement.", "Beside the open 4f shell of trivalent Ce, Eu or Yb, the gap in r²SCAN usually opens at the 4f levels, and was 4 to 8 times too narrow in our tests on five oxides.", "r²SCAN can choose the wrong magnetic order, or give one to a crystal that really has none."], "caution": "Some of these results are doubtful; see the notes after them.", "structure": {"cell": {"a": 3.626, "c": 13.587}, "sites": [["Cs", "2c", "1/3", "2/3", 0.25], ["Eu", "2a", 0, 0, 0], ["O", "4f", "1/3", "2/3", 0.5831]], "relaxed_in": "r²SCAN", "starting_structure": "a calculated one, made by putting other elements into a structure from the Materials Project or the Crystallography Open Database and relaxing it with the learned potential PET-OMat"}, "values": {"refractive_index_at_long_wavelengths": 1.9, "electronic_permittivity": 3.62, "refractive_index_at_589_nm": 1.95, "refractive_index_at_589_nm_by_polarisation": {"across c": 1.98, "along c": 1.87}, "birefringence_at_long_wavelengths": 0.095, "birefringence_at_589_nm": 0.115, "abbe_number": 25, "onset_of_direct_absorption_at_1_per_μm_eV": 3.66, "onset_above_band_gap_eV": 0.55, "onset_of_direct_absorption_at_10_per_μm_eV": 3.77, "direct_absorption_at_589_nm_per_μm": 0, "efficiency_of_an_ideal_solar_cell_0.5_μm_thick_by_direct_absorption_percent": 0.8}, "ground_state": {"method": "r²SCAN", "program": "dft", "energy_above_hull_meV_per_atom": 0, "magnetic_order": "ferromagnetic", "kind_of_order_is_decided_in_this_method": false}, "notes_on_the_results": {"notes": ["Every transition is moved up by 2.89 eV, which makes the least direct gap 3.45 eV, as in HSE06. The band gap in HSE06 is 3.11 eV, and without phonons nothing is absorbed between the two.", "The transition across r²SCAN's least direct gap, at Γ, is forbidden or nearly so: its Kane energy 2|p|²/m is under 0.01 eV. No transition at that point up to 3.0 eV higher has a mean Kane energy of 1 eV.", "The polarisations' onsets lie close together: their spread, from where one reaches 1 per μm to where all do, is 0.01 eV.", "Up to 10 eV, the mean ε₂, smoothed by 0.1 eV, has 5 peaks, of which the lowest in energy and the most prominent are 2.5 at 3.8 eV, 1.4 at 5.5 eV, 1.9 at 6.3 eV and 3.4 at 9.0 eV.", "Sunlight (AM1.5G) offers 1.3 mA/cm² above the band gap of 3.11 eV, of which a film 500 nm thick on a mirror, with no reflection at its front, absorbs 0.3 by direct transitions. With only the radiative loss of a perfect absorber with that gap, a film's efficiency would be 0.8%. With so indirect a gap a real film also absorbs with a phonon's help, as silicon does, and could be far more efficient. That is as uncertain as the absorption near the edge.", "The shift exceeds the gap that it corrects, so the strength of the absorption near the edge is uncertain. Where that absorption is strong, the index is uncertain too, even at long wavelengths. In a magnet one shift for all transitions is crude, and those within an ion's own shell, which colour many such crystals, are missing. r²SCAN misplaces the f levels of Eu, so the transitions from or to them are unreliable.", "The remaining notes are on the crystal's structure and ground state.", "Its Eu has a moment of about 6 μB, which marks it as trivalent, or nearly so. The real trivalent ion has no moment in its ground state, since its orbital moment, which is left out here, cancels its spin. r²SCAN also puts its one empty majority-spin 4f level at or just above the Fermi level, which closes any real gap or makes it far too narrow.", "The magnetic order is undecided, since the lowest states are too close to rank with confidence."]}, "run_times": {"this_property": ["HSE06 single point with band energies (8 atoms, 72 k-points, bands at 2 k-points, spin-polarised): 19 s on 16 vCPUs (AMD EPYC).", "r²SCAN single point with independent-particle optics (8 atoms, 400 k-points, 99 bands, k·p interpolation between the k-points, spin-polarised): 2.5 min on 4 vCPUs (Intel Xeon).", "r²SCAN single point with independent-particle optics (8 atoms, 400 k-points, 1 k-point for the optics, 36 empty bands, spin-polarised): 2.0 min on 4 vCPUs (Intel Xeon).", "Together these used 23 vCPU-minutes."]}}